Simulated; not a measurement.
{"material": "rutile TiO₂, as a (111) film at +3% biaxial strain", "wanted": "its permittivity, soft modes and gap, as a capacitor's dielectric", "series": ["rutile TiO₂, as a (hkl) film at +3% biaxial strain: the film's plane changes", "rutile TiO₂, as a (111) film under biaxial strain: the strain changes"], "method": "Plane-wave PAW DFT in VASP 6.6.1 (a patched build, r10), at 0 K and without spin, in a neutral periodic cell, Ti₈O₁₆. It has a cutoff of 600 eV, mostly the GW potentials, a correction for Pulay stress, and 16 k-points, moved a quarter of a step off Γ. The learned potential PET-MAD searched for distortions from 33 shaken starts, and PBEsol relaxed its lowest 2 minima and went on from the lowest. As that was polar, PBEsol also relaxed three starts with rutile's vibration at (½, ½, ¼) in place of the polar shift, of which none ended clearly lower. Since a modulated form came close, r²SCAN+rVV10 and the LDA relaxed it too, and it ended no more than 0.2 meV per formula unit lower. Each functional relaxed the atoms and the lattice itself, and went on downhill wherever a vibration at Γ was unstable, alone or with a strain, whose stiffness was taken from the learned potential. So only distortions with this cell's period were tried. The film is a bulk cell with no surfaces, which can stretch and shear out of its plane. Its strain is counted from the stress-free cell's lattice in the same functional, made tetragonal at its own volume, and is positive in tension. Force constants are by central differences: along all 69 directions in PBEsol, and along the soft and polar ones (11 in r²SCAN+rVV10 and 17 in the LDA) in the others, with PBEsol's between the rest. Optical permittivities and Born charges are by perturbation theory, which VASP doesn't have for meta-GGAs. So each permittivity that is labelled r²SCAN+rVV10 has that functional's structure and forces, but PBEsol's optical part and Born charges on that structure. For fields of 1 MV/cm, the atoms are relaxed at fixed strain under the field's forces on their zero-field Born charges, with the symmetry that the field leaves. Gaps are on a finer mesh through Γ. A hybrid's is for the r²SCAN+rVV10 structure, as PBEsol's gap there plus the hybrid's change from it on a coarse mesh. The dielectric-dependent hybrid is PBE0 with its share of exact exchange set to 1 over PBEsol's mean optical permittivity there.", "definitions": "Permittivities are relative and at fixed strain, for one domain with classical ions at 0 K, and have no part from moving walls, hopping defects or carriers. a, b and c are the conventional axes of the ideal rutile structure, as this cell deforms them. Where it shears them, values along a, b and c are along the three perpendicular directions that lie nearest to them. A mean is a third of the trace. A numerical range is for every force constant being 0.1 eV/Å² stiffer or softer, and a permittivity is given as over a value where a direction that carries a dipole is too flat to resolve. The permittivity between two fields is the change in electric displacement over the change in field, each applied to the relaxed cell. An axis's soft mode is the lowest transverse vibration that gives at least a tenth of the ions' permittivity along it, or else the one that gives most. Where several give about a tenth, a slight change in the forces can change which that is. Even with no strain, a film's plane can split equal vibrations, and so their share. A negative frequency is an imaginary one. A polar distortion is one that allows a polarisation which the ions on their ideal sites wouldn't, and may be only a dopant's off-centring. Shifts are from the nearest ideal sites, less the anions' mean shift. Their polarisation has no part from the electrons, and includes that of the atoms that move around a dopant or vacancy, which isn't ferroelectricity. Space groups hold within 0.012 Å, and coordinations are Hoppe's effective ones. A cell's framework is the bonds of the cations on Ti's sites, up to 1.3 times each one's mean length. The cell counts as its phase while it keeps most of the ideal framework's bonds, gains few others, and keeps roughly its shape, so it may be tilted, distorted, or rebuilt around a dopant.", "known_errors": ["Against measurements, where the first method is judged by marks that were set beforehand. In these checks alone, a cell with any polar distortion counts as having a 1/ε of 0, since none of the measured crystals is ferroelectric.", "1/ε of rutile, anatase, SnO₂ and GeO₂ at room temperature, in r²SCAN+rVV10, PBEsol and the LDA: 7 values are off by a mean 27%, 31% and 21%, or with signs −23%, −31% and −19% (mark 20%). That misses.", "1/ε of rutile, titanates and BaZrO₃ under 50 K, in r²SCAN+rVV10, PBEsol and the LDA: 6 values are off by a mean 32%, 49% and 31%, or with signs −27%, −49% and −2.7% (mark 20%). That misses.", "1/ε between undoped oxides or their axes, in r²SCAN+rVV10, PBEsol and the LDA: 20 changes are off by 23%, 24% and 26% of their mean size (mark 50%); the sign is right in 20, 20 and 20 of 20 (mark 80%). That passes. Scored again afterwards, with each polar cell's own permittivity: 20 changes are off by 24%, 26% and 26% of their mean size; the sign is right in 20, 19 and 20 of 20.", "Anatase's soft mode under strain, with no measurement on strained rutile, in r²SCAN+rVV10, PBEsol and the LDA: 3 changes are off by 113%, 121% and 62% of their mean size (mark 50%); the sign is right in 3, 3 and 3 of 3 (mark 100%). That misses.", "SrTiO₃'s permittivity between ±1 MV/cm at room temperature, from a fit that is probably extrapolated, and which of two directions in rutile a field lowers more, in r²SCAN+rVV10, PBEsol and the LDA: 1 value is off by 39%, 54% and 17%, or with signs 39%, 54% and 17% (mark 30%); the sign is right in 1, 1 and 1 of 1 (mark 100%). That misses.", "Undoped oxides' soft modes at room temperature, in r²SCAN+rVV10, PBEsol and the LDA: 11 values are off by a mean 17%, 27% and 15%, or with signs −14%, −27% and −9% (mark 15%). That misses.", "Lattice constants from rutile to RuO₂, IrO₂ and SnO₂, in r²SCAN+rVV10, PBEsol and the LDA: 6 changes are off by 10%, 17% and 16% of their mean size (mark 20%); the sign is right in 6, 6 and 6 of 6 (mark 100%). That passes.", "Undoped oxides' lattice constants at room temperature, in r²SCAN+rVV10, PBEsol and the LDA: 12 values are off by a mean 0.2%, 0.3% and 1.2%, or with signs −0.2%, −0.3% and −1.2% (mark 0.5%). That passes.", "Undoped oxides' optical permittivity, which for the first method is PBEsol's on its structure, in r²SCAN+rVV10, PBEsol and the LDA: 7 values are off by a mean 15%, 16% and 15%, or with signs 15%, 16% and 15% (mark 10%). That misses.", "Undoped oxides' gaps, mostly optical ones, in HSE06, the dielectric-dependent hybrid, r²SCAN+rVV10, PBEsol and the LDA: 18 values are off by a mean 8%, 6%, 29%, 42% and 40%, or with signs −2.6%, 3.0%, −29%, −42% and −40% (mark 10%); 11 changes are off by 38%, 20%, 38%, 48% and 43% of their mean size (mark 50%); the sign is right in 10, 11, 10, 9 and 10 of 11 (mark 80%). That passes.", "Undoped rutile TiO₂ is much too soft here. Its permittivity in r²SCAN+rVV10 is about 270 along a and 440 along c, against a measured 90 and 167 at room temperature, and 115 and 251 at 4 K (Samara and Peercy). So it probably turns polar too readily with strain or dopants. In PBEsol even the stress-free crystal distorts, by its vibration at (½, ½, ¼), which the real one doesn't.", "A ferroelectric cell's permittivity is that of one frozen domain. So a dopant or strain that makes it more polar can lower it here, and yet raise it at room temperature, by bringing the Curie point nearer. No such permittivity has a check against measurements.", "A finer k-mesh moved a soft mode's force constant by up to 0.1 eV/Å² in rutile, anatase and SrTiO₃, which is about 3% of a permittivity of 100, and 30% of one of 1,000. Equivalent axes can differ by as much. Four cases were repeated whole on finer meshes, which moved their gaps by under 1%.", "In the first 63 repeats in Quantum ESPRESSO, with other potentials, PBEsol's 1/ε differed by a median 3%. Soft crystals differed more: KTaO₃'s permittivity was about 330 here and 2,500 there, and BaO's 109 and 75.", "The learned potential slightly favours polar forms. Of the first 135 cells that were searched again from another seed, two ended lower, by 1 and 4 meV per formula unit. "], "doubts": ["Some of these results are doubtful; see the notes after them."], "static_permittivity_normal_to_the_film": {"r²SCAN+rVV10": 197, "PBEsol": 240, "LDA": 221}, "static_permittivity_along_a_b_c": {"r²SCAN+rVV10": [151, 151, 337], "PBEsol": [111, 111, 336], "LDA": [260, 260, 670]}, "mean_static_permittivity": {"r²SCAN+rVV10": 213, "PBEsol": 186, "LDA": 395}, "principal_static_permittivities": {"r²SCAN+rVV10": [129, 149, 360], "PBEsol": [106, 115, 336], "LDA": [117, 180, 890]}, "optical_permittivity_along_a_b_c": {"PBEsol on the r²SCAN+rVV10 structure": [6.8, 6.8, 8.55], "PBEsol": [6.66, 6.66, 8.41], "LDA": [6.94, 6.94, 8.71]}, "normal to the film": {"static_permittivity's_numerical_range": {"r²SCAN+rVV10": [184, 214], "PBEsol": [219, 268], "LDA": [203, 249]}, "permittivity_between_fields_of_±1_MV_per_cm": {"r²SCAN+rVV10": 187, "PBEsol": 225, "LDA": 221}, "polarisation_gained_in_each_field_uC_per_cm2": {"r²SCAN+rVV10": [18.11, 14.89], "PBEsol": [23.16, 16.55], "LDA": [18.49, 20.51]}, "energy_stored_in_each_field_J_per_cm3": {"r²SCAN+rVV10": [8.96, 7.0], "PBEsol": [11.45, 7.55], "LDA": [8.93, 9.0]}}, "soft_mode_along_a_b_c_per_cm": {"r²SCAN+rVV10": [99, 99, 76], "PBEsol": [105, 105, 78], "LDA": [69, 69, 47]}, "its_share_of_the_ions'_permittivity": {"r²SCAN+rVV10": [0.2, 0.2, 0.39], "PBEsol": [0.2, 0.2, 0.52], "LDA": [0.56, 0.56, 0.18]}, "the_cell's_lowest_and_highest_optical_vibration_per_cm": {"PBEsol": [50, 770]}, "gap_eV": {"r²SCAN+rVV10": 2.33, "PBEsol": 2.06, "LDA": 1.91, "HSE06": 3.51, "dielectric-dependent hybrid": 3.2}, "dielectric-dependent_hybrid's_share_of_exact_exchange": 0.135, "space_group": {"r²SCAN+rVV10": "Cc, with a polar distortion", "PBEsol": "Cc, with a polar distortion", "LDA": "Cc, with a polar distortion"}, "a_b_c_A": {"r²SCAN+rVV10": [4.682, 4.682, 2.952], "PBEsol": [4.692, 4.692, 2.94], "LDA": [4.648, 4.648, 2.917]}, "angles_deg": {"r²SCAN+rVV10": [91.9, 91.9, 91.0], "PBEsol": [91.8, 91.8, 90.9], "LDA": [91.9, 91.9, 91.0]}, "volume_per_formula_unit_A3": {"r²SCAN+rVV10": 32.31, "PBEsol": 32.33, "LDA": 31.47}, "mean_polar_shift_of_Ti_along_a_b_c_A": {"r²SCAN+rVV10": [-0.031, -0.031, 0.032], "PBEsol": [-0.043, -0.043, 0.049], "LDA": [-0.016, -0.016, 0.021]}, "polarisation_of_the_ions'_shifts_by_formal_charges_uC_per_cm2": {"r²SCAN+rVV10": 10.7, "PBEsol": 15.3, "LDA": 6.3}, "as_a_film": {"normal_along_a_b_c": [0.47, 0.47, 0.74], "mean_stress_in_the_plane_GPa": {"r²SCAN+rVV10": 9.4, "PBEsol": 8.3, "LDA": 10.0}, "energy_over_the_stress-free_cell_meV_per_formula_unit": {"r²SCAN+rVV10": 62.1, "PBEsol": 54.3, "LDA": 64.0}}, "what_explains_them_in_r²SCAN+rVV10": {"by_element": {"Ti": {"mean_bond_A": 1.958, "shortest_bond_A": 1.852, "coordination": 5.6, "largest_shift_A": 0.16, "mean_PBEsol_born_charge_along_a_b_c_e": [5.72, 5.72, 7.46]}, "O": {"largest_shift_A": 0.03, "mean_PBEsol_born_charge_along_a_b_c_e": [-2.86, -2.86, -3.73]}}, "framework's_bonds": {"ideal": 48, "lost": 0, "new": 0}, "valence_edge": {"over_the_mean_potential_at_the_oxygen_cores_eV": 122.7, "elements'_shares": {"O": 0.96}}, "conduction_edge": {"over_the_mean_potential_at_the_oxygen_cores_eV": 125.04, "elements'_shares": {"Ti": 0.95, "O": 0.05}}}, "changes": {"from": "rutile TiO₂, as a (111) film at 0% biaxial strain", "1000 over the static permittivity normal to the film": {"r²SCAN+rVV10": 2.3, "PBEsol": 2.5, "LDA": 0.8, "methods_agree_on_the_sign": "yes"}, "1000 over the mean static permittivity": {"r²SCAN+rVV10": 1.6, "PBEsol": 3.3, "LDA": -1.6, "methods_agree_on_the_sign": "no"}, "the permittivity between fields of ±1 MV/cm normal to the film": {"r²SCAN+rVV10": -67.0, "PBEsol": -110.0, "LDA": 1.0, "methods_agree_on_the_sign": "too close to tell"}, "the gap, in eV": {"r²SCAN+rVV10": 0.12, "PBEsol": 0.19, "LDA": 0.07, "HSE06": 0.11, "dielectric-dependent hybrid": 0.2, "methods_agree_on_the_sign": "yes"}}, "second_code": {"method": "PBEsol in Quantum ESPRESSO 7.5, with PseudoDojo's norm-conserving potentials at 100 Ry, on VASP's PBEsol structure and k-points. It has its own optical permittivity, Born charges and forces, with the ions free only along VASP's responses to fields. A negative inverse means that this structure is unstable there.", "1000_over_each_principal_static_permittivity": {"VASP": [3.0, 8.7, 9.4], "Quantum ESPRESSO": [3.2, 9.2, 9.7]}, "mean_optical_permittivity": {"VASP": 7.24, "Quantum ESPRESSO": 7.14}, "its_pressure_less_VASP's_GPa": -0.5}, "r²SCAN+rVV10_structure": {"cell_A": [[4.641, 4.641, -0.176], [4.721, -4.721, 0.0], [-4.6, 0.121, -5.814]], "fractional_positions": {"Ti": "0.3685 0.8498 0.7444; 0.1196 0.6424 0.2448; 0.8685 0.3946 0.7444; 0.2433 0.2482 0.4983; 0.6196 0.1023 0.2448; 0.9943 0.0219 0.9985; 0.7433 0.7501 0.4983; 0.4943 0.4766 0.9985", "O": "0.3771 0.1825 0.7504; 0.3759 0.5687 0.7498; 0.0616 0.7508 0.5062; 0.4465 0.7499 0.4984; 0.1269 0.3174 0.2512; 0.1287 0.9318 0.2534; 0.1961 0.5003 0.9984; 0.8771 0.0679 0.7504; 0.8759 0.6811 0.7498; 0.5616 0.2554 0.5062; 0.9465 0.2485 0.4984; 0.6269 0.4337 0.2512; 0.3116 0.0011 0.0063; 0.6961 0.9981 0.9984; 0.6287 0.8216 0.2534; 0.8116 0.5052 0.0063"}}, "notes_on_the_results": {"doubts": ["The functionals differ more than twofold on the polarisation of its ions' shifts, so their static permittivities are for different states.", "In r²SCAN+rVV10, PBEsol and the LDA the cell is polar, so its permittivity may be a frozen ferroelectric's, and far from that at room temperature."]}, "run_times": ["a search with the learned potential PET-MAD, 2 runs (24 atoms): 63 to 78 s each on 16 vCPUs (AMD EPYC, Intel Xeon).", "PBEsol permittivity and Born charges by perturbation theory in Quantum ESPRESSO (24 atoms): 2,417 s on 16 vCPUs (AMD EPYC).", "PBEsol forces on displaced atoms in Quantum ESPRESSO, 3 runs (24 atoms): 740 to 1,100 s each on 16 vCPUs (AMD EPYC)."]}